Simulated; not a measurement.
{"formula": "Sc2Cu5Al5", "space_group": "Pmmm", "property": "electric field gradients and quadrupole couplings", "method": {"name": "r²SCAN", "program": "dft", "known_error": "In our tests on 74 crystals, 83 quadrupole couplings of various elements lay typically 10% from the measured ones, and within 25% four times in five, though small ones can be far off."}, "notes": ["The gradients are for atoms at rest. Vzz is the tensor's principal value of largest size. A coupling is the size of eQVzz/h, for the isotope's tabulated quadrupole moment Q (Stone, IAEA, INDC(NDS)-0833, 2021). A site's number counts its element's sites in the structure's order."], "structure": {"cell": {"a": 4.03, "b": 5.162, "c": 8.738}, "sites": [["Sc", "1a", 0, 0, 0], ["Sc", "1g", 0, 0.5, 0.5], ["Cu", "1d", 0.5, 0, 0.5], ["Cu", "2q", 0, 0, 0.3369], ["Cu", "2r", 0, 0.5, 0.1679], ["Al", "1f", 0.5, 0.5, 0], ["Al", "4v", 0.5, 0.2501, 0.2625]], "relaxed_in": "r²SCAN", "starting_structure": "a calculated one from the Alexandria database"}, "values": {"sites": {"Sc1": {"Vzz_1e21_V_per_m2": 1.92, "asymmetry": 0.21, "isotope": "45Sc", "quadrupole_coupling_size_MHz": 10.2, "highest_NQR_line_MHz": 2.18}, "Sc2": {"Vzz_1e21_V_per_m2": 1.79, "asymmetry": 0.3, "isotope": "45Sc", "quadrupole_coupling_size_MHz": 9.52, "highest_NQR_line_MHz": 2.02}, "Cu1": {"Vzz_1e21_V_per_m2": -3.87, "asymmetry": 0.07, "Vzz_axis": "along a", "isotope": "63Cu", "quadrupole_coupling_size_MHz": 20.6, "highest_NQR_line_MHz": 10.3}, "Cu2": {"Vzz_1e21_V_per_m2": 2.74, "asymmetry": 0.75, "Vzz_axis": "along b", "isotope": "63Cu", "quadrupole_coupling_size_MHz": 14.6, "highest_NQR_line_MHz": 7.93}, "Cu3": {"Vzz_1e21_V_per_m2": -0.66, "asymmetry": 0.37, "Vzz_axis": "along a", "isotope": "63Cu", "quadrupole_coupling_size_MHz": 3.5, "highest_NQR_line_MHz": 1.79}, "Al1": {"Vzz_1e21_V_per_m2": 1.07, "asymmetry": 0.42, "isotope": "27Al", "quadrupole_coupling_size_MHz": 3.81, "highest_NQR_line_MHz": 1.11}, "Al2": {"Vzz_1e21_V_per_m2": 1.02, "asymmetry": 0.08, "isotope": "27Al", "quadrupole_coupling_size_MHz": 3.6, "highest_NQR_line_MHz": 1.08}}}, "ground_state": {"method": "r²SCAN", "program": "dft", "energy_above_hull_meV_per_atom": 24, "magnetic_order": "none"}, "notes_on_the_results": {"notes": ["By Löwdin's projections, Cu1's d orbitals hold 9.73 electrons, and dxy + dx²−y² − (dxz + dyz)/2 − dz² is −0.04, with z along the axis of Vzz; Cu2's d orbitals hold 9.72 electrons, and dxy + dx²−y² − (dxz + dyz)/2 − dz² is 0.00, with z along the axis of Vzz; Cu3's d orbitals hold 9.71 electrons, and dxy + dx²−y² − (dxz + dyz)/2 − dz² is +0.04, with z along the axis of Vzz. These counts move charge from anions to cations, so they compare only between sites with like neighbours, and to about 0.03 electron. A positive imbalance makes Vzz more positive, but uneven p orbitals, which aren't counted, often outweigh it.", "At Sc1, Sc2, Al1 and Al2, a coarser mesh of k-points may change the gradient by up to a quarter, or by 0.04 × 10²¹ V/m² where it is small."]}, "run_times": {"this_property": ["r²SCAN single point with electric field gradients (12 atoms, 990 k-points): 17 s on 16 vCPUs (AMD EPYC).", "r²SCAN single point with electric field gradients (12 atoms, 480 k-points): 30 s on 4 vCPUs (AMD EPYC).", "r²SCAN single point (12 atoms, 480 k-points): 35 s on 4 vCPUs (AMD EPYC).", "Together these used 8.9 vCPU-minutes."]}}